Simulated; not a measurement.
{"material": "amorphous Sb₂₀Se₈₀", "family": "infrared chalcogenide glasses", "design": {"base": "Se", "second": "Sb", "second_percent": 20, "third": null, "third_percent": 0, "fourth": null, "fourth_percent": 0}, "nominal_atomic_percent": {"Sb": 20.0, "Se": 80.0}, "method": "A learned potential (a NEP) made 4 melts of about 100 atoms at 1400 K. The DFT code then cooled them on r²SCAN+rVV10's own forces, from 1200 to 300 K at 14 K/ps under 0.3 GPa, at Γ, with large-core PAW datasets, a cutoff of 300 eV, a smearing of 0.15 eV, steps of 10 fs and a loose convergence of the electrons. It then relaxed the atoms and the volume at 0 K, with its usual datasets. The load was chosen to bring six trial glasses near their measured densities when a learned potential cooled them. So fast a quench leaves more disorder than a real glass has, and the composition may really crystallise or unmix. The DFT code calculated the cells in r²SCAN+rVV10 at Γ, without spin. A cell counts as relaxed if no force is over 0.15 eV/Å. A learned potential proposes how the ions follow a strain or a field, and directions in which it slides are pinned. That can leave one cell's modulus a fifth too high. The moduli are Voigt's averages, an upper bound. Neighbours are counted within 0.4 Å of the sum of their covalent radii but not across four-membered rings, and their means are over the atoms. The mean bond length averages each kind of bond's median. The formation energy is from the elements' crystals, in the same build and at the same cutoff but on their own k-meshes, with no correction. The electrons' responses are plain r²SCAN's. ε∞ and the Born charges are by perturbation theory, on a shifted 2×2×2 mesh. The spectrum is the DFT code's, of independent electrons on a 2×2×2 mesh, with the empty bands raised by HSE06's shift. Tauc's line is fitted where α is 100,000 to 400,000 per cm. The index is at 1550 nm, from that spectrum alone. The index leaves out the defects' absorption, below the Tauc gap or under 0.25 eV in r²SCAN. From that cut up to the foot of the range of Tauc's fit, or to 0.2 eV above the cut if that is higher, ε₂ is capped by a curve of Tauc's form, (1 − cut/E)², which is scaled to meet the spectrum there, so that ε₂ falls to zero with no step. That shape is a choice. The index's standard error holds the cut and the cap still. A nearly gapless cell's index can be a fifth from the others'. In plain r²SCAN the mean gap of the cells is 1.02 eV at Γ, but 0.93 eV on the spectrum's mesh, so a gap at Γ can overstate a cell's band gap.", "check_against_measurements": "None of these values has been checked against measurements.", "density_g_per_cm3": {"mean": 4.662, "standard_error": 0.052, "cells": 4}, "youngs_modulus_gpa": null, "refractive_index": {"mean": 2.878, "standard_error": 0.044, "cells": 4}, "static_dielectric_constant": {"mean": 14.319, "standard_error": 0.923, "cells": 4}, "tauc_gap_ev": {"mean": 1.486, "standard_error": 0.058, "cells": 4}, "mean_coordination": {"mean": 2.26, "standard_error": 0.028, "cells": 4}, "mean_bond_length_angstrom": {"mean": 2.514, "standard_error": 0.006, "cells": 4}, "formation_energy_ev_per_atom": {"mean": -0.04, "standard_error": 0.002, "cells": 4}, "reuss_lower_bound_on_youngs_modulus_gpa": null, "neighbours": {"Sb": {"Se": {"number": 3.162, "median_distance_angstrom": 2.634}}, "Se": {"Sb": {"number": 0.791, "median_distance_angstrom": 2.634}, "Se": {"number": 1.244, "median_distance_angstrom": 2.36}}}, "spectrum": {"note": "Near and below the gap it includes the defect states that so fast a quench leaves. There one cell's transition can dominate, and so coarse a mesh can exaggerate it.", "photon_energy_ev": [0.5, 1.0, 1.5, 2.0, 2.5, 3.0, 3.5, 4.0, 4.5], "epsilon_2": [0.0, 0.147, 0.377, 2.459, 5.704, 8.651, 10.373, 10.56, 10.059]}, "each_cells_hse06_gap_between_levels_at_gamma_ev": [1.606, 0.975, 1.69, 1.554], "hse06_shift_of_the_spectrum_ev": 0.491, "each_cells_refractive_index": [2.893, 2.99, 2.833, 2.791], "notes_on_the_results": {"why_null": "Values of youngs_modulus_gpa and reuss_lower_bound_on_youngs_modulus_gpa that aren't known to be sound are left out.", "remarks": ["HSE06's highest filled and lowest empty levels at Γ may be a defect's.", "HSE06's shift is how much further apart it puts the six levels on each side of the gap, on average, than r²SCAN does.", "Tauc's line is fitted to the cells' mean r²SCAN spectrum of independent electrons, raised by HSE06's shift, where α is 100,000 to 400,000 cm⁻¹.", "The cells that have a spectrum have a mean density of 4.662 g/cm³.", "The index depends on the place and the shape of its cut. With a linear ramp from 0.2 eV below the cut to 0.2 eV above it, in place of the cap, it would be 2.890."]}, "run_times": ["melt and quench on a learned NEP in LAMMPS, and an anneal on PET-MAD-S 1.6, of which only 4 hot melts are used here, 6 runs (100 atoms): 1,118 to 1,157 s each on 4 vCPUs (AMD EPYC).", "r²SCAN+rVV10 dynamics in the DFT code, for one of a quench's four stages, 15 runs (100 atoms): 151 to 247 s each on one H200.", "r²SCAN+rVV10 relaxation, 4 runs (100 atoms): 155 to 391 s each on 8 vCPUs (AMD EPYC, Intel Xeon).", "r²SCAN optical spectrum and HSE06 levels in the DFT code, 4 runs (100 atoms): 187 to 225 s each on 16 vCPUs (AMD EPYC, Intel Xeon).", "r²SCAN+rVV10 dynamics in the DFT code, for one of a quench's four stages (100 atoms): 180 s on one H100.", "r²SCAN+rVV10 elastic constants in the DFT code, with the ions' moves proposed by the learned potential PET-MAD-S 1.6, 4 runs (100 atoms): 262 to 551 s each on 16 vCPUs (AMD EPYC, Intel Xeon).", "r²SCAN response to a field in the DFT code, 4 runs (100 atoms): 523 to 1,257 s each on 16 vCPUs (Intel Xeon).", "r²SCAN+rVV10 force constants in the DFT code, along moves proposed by the learned potential PET-MAD-S 1.6, 4 runs (100 atoms): 119 to 632 s each on 16 vCPUs (Intel Xeon)."]}